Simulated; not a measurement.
{"formula": "MoPt", "space_group": "Pmma", "property": "vacancy", "of": {"defect": "Mo vacancy", "charge": 0}, "method": {"name": "r²SCAN supercell, relaxed in a fixed cell", "program": "dft", "known_error": "In 25 pure metals the vacancy's energy was 0.3 eV from the measured one on average and up to 1.1 eV off; no alloy or metallic compound was checked, and of magnetic compounds only two oxides, whose O vacancies were 0.3 and 0.9 eV too high."}, "notes": ["It is in a supercell of 48 atoms that repeats every 9.6 Å.", "In the compound the chemical potential of Mo is at most its element's, and wherever it is lower, the vacancy costs less by as much.", "The values leave out spin–orbit coupling."], "values": {"formation_energy_with_its_atom_put_in_its_element_eV": 1.75, "the_same_with_no_atom_moved_eV": 1.91, "element_as": "bcc Mo (space group Im-3m)", "change_of_net_moment_muB": 0.0}, "structure": {"cell": {"a": 4.476, "b": 2.729, "c": 4.952}, "sites": [["Mo", "2e", 0.25, 0, 0.1623], ["Pt", "2f", 0.25, 0.5, 0.6632]], "relaxed_in": "r²SCAN", "starting_structure": "a calculated one from the Materials Project"}, "ground_state": {"method": "r²SCAN", "program": "dft", "energy_above_hull_meV_per_atom": 0, "magnetic_order": "none"}, "notes_on_the_results": {"notes": ["Relaxing moves the nearest atoms: 4 Mo by 0.05 Å inwards on average; 8 Pt by 0.01 Å outwards on average.", "A learned potential (PET-OMat) gave DFT its first guess, and found no other low minimum by pushing the atoms around this vacancy."]}, "run_times": {"this_property": ["The learned potential PET-OMat, relaxations of a supercell with a vacancy (47 atoms, 1 defect position): 19 s on 16 vCPUs (Intel Xeon).", "r²SCAN relaxation in a fixed cell, 2 runs (3×3×3 k-mesh): 2.5 min (47 atoms, 5 steps) and 4.9 min (48 atoms, 3 steps) on 16 vCPUs (AMD EPYC).", "r²SCAN single point, 4 runs (47 atoms): from 30 s (3×3×3 k-mesh) to 7.8 min (6×6×6 k-mesh) on 16 vCPUs, summing to 16 min.", "r²SCAN single point, 2 runs (4 atoms): 2 s (324 k-points) and 27 s (2,592 k-points) on 4 vCPUs (AMD EPYC).", "Together these used 6.3 vCPU-hours.", "Its runs, timed or not, include those on the perfect crystal, but not any shared ones behind its element's energy."]}}